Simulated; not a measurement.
{"formula": "La4RhSi", "space_group": "C2/c", "property": "optical response and colour of a metal", "method": {"name": "r²SCAN", "program": "dft", "known_error": "In our tests on 21 metals, its reflectance near 633 nm missed the measured one by 4 percentage points in the median, but by 19 to 28 in copper, TiN and AuAl₂, and in an earlier test by 38 in VN."}, "notes": ["The spectrum is that of independent particles, without local fields or spin–orbit coupling. The free electrons' damping isn't calculated, but taken as 0.1 eV. The transitions between bands are smeared by 0.1 eV, and their lifetimes, which would smooth peaks and dips, are left out.", "A reflectance is a flat surface's at normal incidence, and the colour is that of its mirror reflection in daylight. They and ε are means over polarisations. The film is free-standing and has that mean ε, and the sunlight is AM1.5G. The sphere is far smaller than the wavelength, and a value for a range is a mean over photon energy.", "r²SCAN misplaces the f levels of La, so the transitions from or to them are unreliable.", "The lowest plasmon is taken as the first energy at which ε₁ rises through zero with an ε₂ under 2, or under 5 if that zero is sharp. The strongest peak of energy loss can lie far higher. Over 8 eV ε₁ often grazes zero, so the plasmon can be many eV wide, and another zero could have counted. Its energy hasn't been tested against measurement."], "values": {"unscreened_plasma_energy_of_free_electrons_eV": 2.24, "least_unscreened_plasma_energy_over_polarisations_eV": 1.92, "polarisation_of_plasmon_and_onset": "in the direction in which the crystal conducts best", "lowest_plasmon_eV": 11.24, "interband_onset_eV": null, "reflectance_percent": {"450 nm": 52, "550 nm": 56, "633 nm": 56, "650 nm": 56}, "permittivity_at_633_nm": {"ε1": -0.56, "ε2": 21}, "interband_ε2": {"0.5 eV": 70, "0.75 eV": 54, "1 eV": 39, "1.25 eV": 27, "1.5 eV": 25, "2 eV": 21, "3 eV": 13, "5 eV": 6.9}, "plasmonic_quality_−ε1/ε2_at_633_nm": 0.03, "colour_CIELAB": {"L*": 79, "a*": -1, "b*": 4, "C*": 4}, "sunlight_absorbed_by_an_opaque_piece_percent": 42, "daylight_through_a_10_nm_film_percent": 23, "width_of_hyperbolic_range_eV": 0.0, "absorption_of_a_small_sphere_in_water_um2_per_um3": {"400 to 700 nm": 16, "700 to 1350 nm": 5.2}, "mean_interband_ε2_from_800_to_2500_nm": 41}, "structure": {"cell": {"a": 8.951, "b": 14.278, "c": 6.276, "beta": 119.73}, "sites": [["La", "8f", 0.121, 0.1927, 0.0778], ["La", "8f", 0.215, 0.4348, 0.3205], ["Rh", "4e", 0, 0.0063, 0.25], ["Si", "4e", 0, 0.6212, 0.25]], "relaxed_in": "r²SCAN", "starting_structure": "a calculated one from the Alexandria database"}, "ground_state": {"method": "r²SCAN", "program": "dft", "energy_above_hull_meV_per_atom": 70, "magnetic_order": "none"}, "notes_on_the_results": {"notes": ["The free electrons' plasma energy is 2.24 eV (2.6 at 5° from c, 2.2 nearly perpendicular to the bc plane and 1.9 along b). The plasmon is given for light polarised in the direction in which the crystal conducts best. That polarisation's ε₁ first rises through zero at 0.41 eV, but with an ε₂ of 79 that is too damped to count as a plasmon. The lowest zero that is sharp, or has little loss, is the plasmon at 11.24 eV.", "For light polarised in the direction in which the crystal conducts best, the ε₂ of the transitions between bands is already over 1 at 0.3 eV, the lowest energy that is looked at, so no onset is given. A clear window, in which it stays under 1 just above the plasmon, is looked for only where the plasmon lies under 5 eV.", "At 633 nm, by axis, ε is −5.8 + 20i at 7° from c, 2.0 + 20i along b and 2.1 + 24i nearly perpendicular to the bc plane. Depending on the polarisation, the reflectance runs from 52 to 60%, a contrast of 8 points.", "The absorption of a small sphere of it in water has no strong, clear peak between 0.5 and 5 eV, but rises to 78 μm² per μm³ by 5 eV. The sphere's plasmon needs ε₁ near −3.5 and a small ε₂.", "From 0.42 eV to 2.16 eV, ε₁ is negative for one polarisation and positive for another, and that is the widest of several such stretches. But to count as hyperbolic it has to be larger in size than ε₂ in both, and no such range is 0.05 eV wide. Within that stretch it comes nearest at 1.29 eV, where ε is −5.2 + 24i along b and 5.4 + 25i nearly perpendicular to the bc plane."]}, "run_times": {"this_property": ["r²SCAN single point with independent-particle optics (12 atoms, 175 k-points, 267 bands, k·p interpolation between the k-points): 77 s on 16 vCPUs (AMD EPYC)."]}}